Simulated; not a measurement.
{"formula": "Bi2Cu4S5", "space_group": "R-3m", "property": "orbital make-up of the electronic states", "method": {"name": "r²SCAN, with Löwdin's projections of the states", "program": "our DFT code", "known_error": "In our tests on 61 crystals, our DFT code and VASP agreed within 0.05 eV on a centre and 1 point on a share nine times in ten, but another choice of orbitals often changes a share by 10 to 60% of itself, and typically moves a centre by 0.1 eV, or by 0.3 for an early metal's d and 0.7 for a metal's p."}, "notes": ["Our DFT code projects the states on free atoms' orbitals, made orthogonal by Löwdin's method, and our own script averages over energy, so counts and shares are approximate.", "A shell's centre is the mean energy of the middle 80% of its filled states, over all its element's atoms, and its marks are the means around their 10% and 90% points. Its count includes its share of the bonds, so a formally empty shell has one too.", "Energies are from the Fermi level, and states are counted down to −12 eV, or −17 for Bi 6s, Bi 6p and S 3p. A shell may have gaps between its marks, so its centre is a mean and needn't be a level. Weight in a distant band can pull a mark far out, and the centre too.", "Densities of states are of both spins, and are converged to about 5%, except beside narrow peaks and in dips. Those at the Fermi level are averaged over about 0.1 eV, so beside a steep edge they take in its tail.", "The rest of the states lies in shells that aren't named, such as most elements' outer s, or in no orbital, as between the atoms. Most metals' empty p shells aren't projected on, so their neighbours' counts and shares take in part of that weight.", "These states are calculated without spin–orbit coupling, which would split Bi 6p."], "structure": {"cell": {"a": 3.744, "c": 52.335}, "sites": [["Bi", "6c", 0, 0, 0.3717], ["Cu", "6c", 0, 0, 0.0946], ["Cu", "6c", 0, 0, 0.1843], ["S", "3a", 0, 0, 0], ["S", "6c", 0, 0, 0.1371], ["S", "6c", 0, 0, 0.2564]], "relaxed_in": "r²SCAN", "starting_structure": "a calculated one from the Alexandria database"}, "values": {"filled_shells": {"Bi 6s": {"electrons_per_atom": 2.0, "centre_eV": -11.18, "lower_mark_eV": -14.1, "upper_mark_eV": -5.7}, "Bi 6p": {"electrons_per_atom": 2.4, "centre_eV": null, "lower_mark_eV": null, "upper_mark_eV": -0.6}, "Cu 3d": {"electrons_per_atom": 9.6, "centre_eV": -2.37, "lower_mark_eV": -4.4, "upper_mark_eV": -1.0}, "S 3p": {"electrons_per_atom": 4.8, "centre_eV": -4.03, "lower_mark_eV": -6.0, "upper_mark_eV": -0.9}}, "states_at_the_fermi_level_per_eV_per_atom": 0.37, "mean_states_per_eV_per_atom_in_ranges_from_the_fermi_level": {"−1.5 to 0 eV": 0.8, "−0.3 to 0 eV": 0.49, "0 to 0.3 eV": 0.32, "0 to 1.5 eV": 0.34}, "shares_at_the_fermi_level_percent": {"S 3p": 44, "Cu 3d": 39, "Bi 6p": 10, "Bi 6s": 1, "the rest": 6}, "states_at_the_fermi_level_per_eV_per_atom_of_its_element": {"Bi 6s": 0.011, "Bi 6p": 0.22, "Cu 3d": 0.4, "S 3p": 0.36}}, "ground_state": {"method": "r²SCAN", "program": "our DFT code", "energy_above_hull_meV_per_atom": 118, "magnetic_order": "none"}, "notes_on_the_results": {"notes": ["Part of Bi 6p lies far down, among the s bands, which pull its lower mark down to −11.2 eV, and can pull its centre too, which comes out at −4.18 eV, so neither is given as a value.", "Within 1.5 eV of the Fermi level the density of states, per eV and atom and averaged over about 0.1 eV, is highest (1.11) at −1.25 eV. Within 1.5 eV of the Fermi level it is lowest (0.30) at +0.85 eV."]}, "run_times": {"this_property": ["Our DFT code, r²SCAN single point with density of states (11 atoms, 11×11×11 k-mesh, 20×20×20 k-mesh for the density of states): 66 s on 16 vCPUs (AMD EPYC)."]}}